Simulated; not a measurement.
{"formula": "Ag2CdSiTe4", "space_group": "I-42m", "property": "vacancy", "of": {"defect": "Te vacancy", "charge": 0}, "method": {"name": "r²SCAN+rVV10 supercell, relaxed in a fixed cell", "program": "dft", "known_error": "In 25 pure metals the vacancy's energy was 0.3 eV from the measured one on average and up to 1.1 eV off, and five vacancies other than O's in compounds with a gap were 0.2 to 1.1 eV too low; no alloy or metallic compound was checked, and of magnetic compounds only two oxides, whose O vacancies were 0.3 and 0.9 eV too high."}, "notes": ["It is in a supercell of 64 atoms that repeats every 12.5 Å.", "In the compound the chemical potential of Te is at most its element's, and wherever it is lower, the vacancy costs less by as much.", "Only the neutral defect was calculated, though in a crystal with a gap a charged one may cost less.", "The values leave out spin–orbit coupling.", "The remaining notes are on the crystal's structure and ground state.", "r²SCAN+rVV10 puts Cu's and Ag's filled d levels too high, so such a compound's gap is typically 0.6 to 1.1 eV too narrow, and can close.", "With spin–orbit coupling a gap in r²SCAN+rVV10 is usually too narrow, so it needn't be nearer the real one than the gap without."], "values": {"formation_energy_with_its_atom_put_in_its_element_eV": 1.82, "the_same_with_no_atom_moved_eV": 3.07, "element_as": "trigonal Te (space group P3_121)", "change_of_net_moment_muB": 0.0}, "structure": {"cell": {"a": 6.269, "c": 12.613}, "sites": [["Ag", "4d", 0, 0.5, 0.25], ["Cd", "2a", 0, 0, 0], ["Si", "2b", 0, 0, 0.5], ["Te", "8i", 0.2276, 0.2276, 0.3785]], "relaxed_in": "r²SCAN+rVV10", "starting_structure": "a calculated one, made by putting other elements into a structure from the Materials Project or the Crystallography Open Database and relaxing it with the learned potential PET-OMat"}, "ground_state": {"method": "r²SCAN+rVV10", "program": "dft", "energy_above_hull_meV_per_atom": 13, "magnetic_order": "none"}, "notes_on_the_results": {"notes": ["Relaxing moves the nearest atoms: 1 Si by 0.02 Å inwards; 2 Ag by 0.68 Å inwards; 1 Cd by 0.20 Å outwards. That counts only the distance from the site, and the whole move is up to 3.25 Å. The distances that shorten by 0.4 Å or more, to under 3.6 Å, are 1 Ag–Ag from 4.43 to 2.79 Å, 2 Ag–Cd from 4.45 to 2.87 Å, 2 Ag–Si from 4.45 to 2.56 Å, 2 Ag–Te from 5.19 to 2.93 Å, 2 Ag–Te from 5.19 to 3.04 Å and 2 Ag–Ag from 6.31 to 3.11 Å.", "The crystal's gap in r²SCAN+rVV10 is 0.66 eV, and the vacancy leaves no level deep in it, and no free electrons or holes. Its filled levels lie in the valence band or near it, so any electrons that it frees lie that low, which doesn't rule out a deep donor.", "A learned potential (PET-OMat) gave DFT its first guess. It also pushed the atoms around this vacancy to look for other minima, and the lowest that it reached in that way led DFT to the form that counts. Such a search can miss a still lower one. Also relaxed: the same site from its first guess, 0.57 eV higher (its largest move is Cd's 0.67 Å)."]}, "run_times": {"this_property": ["The learned potential PET-OMat, relaxations of a supercell with a vacancy (63 atoms, 1 defect position): 59 s on 16 vCPUs (AMD EPYC).", "r²SCAN+rVV10 relaxation in a fixed cell, 4 runs (9 k-points): from 71 s (64 atoms, 6 steps) to 2.8 min (63 atoms, 12 steps) on 16 vCPUs (AMD EPYC), summing to 6.8 min.", "r²SCAN+rVV10 single point, 8 runs (63 atoms): from 38 s (9 k-points) to 93 s (9 k-points, spin-polarised) on 16 vCPUs (AMD EPYC), summing to 10 min.", "r²SCAN+rVV10 single point (8 atoms, 72 k-points): 9 s on 4 vCPUs (AMD EPYC).", "Together these used 4.8 vCPU-hours.", "Its runs, timed or not, include those on the perfect crystal, but not any shared ones behind its element's energy."]}}